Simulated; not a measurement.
{"formula": "In2Se3", "space_group": "P6_1", "property": "refractive index and optical absorption", "method": {"name": "r²SCAN+rVV10 by independent particles, moved to HSE06's gap, without excitons, local fields, phonons or spin–orbit coupling", "program": "dft", "known_error": "In our tests on 54 crystals with direct gaps over 1.2 eV, it missed the refractive index measured below the gap by 3% on average, while Abbe numbers were about a quarter too high, and absorption near the edge was often only half the measured."}, "notes": ["The onsets share the error of HSE06's gap. In our tests on 150 semiconductors to which it gave 1 to 4 eV, HSE06 missed the measured gap by 0.3 eV on average, and was up to about 1 eV too narrow in ionic ones.", "The remaining notes are on the crystal's structure and ground state.", "The gap in r²SCAN+rVV10 is typically 20 to 30% too narrow, by our tests."], "caution": "Some of these results are doubtful; see the notes after them.", "values": {"refractive_index_at_long_wavelengths": 2.62, "electronic_permittivity": 6.86, "refractive_index_at_589_nm": 2.98, "refractive_index_at_589_nm_by_polarisation": {"across c": 3.04, "along c": 2.85}, "birefringence_at_long_wavelengths": 0.085, "birefringence_at_589_nm": 0.191, "abbe_number": null, "onset_of_direct_absorption_at_1_per_μm_eV": 2.11, "onset_above_band_gap_eV": 0.15, "onset_of_direct_absorption_at_10_per_μm_eV": 2.98, "direct_absorption_at_589_nm_per_μm": 0.98, "efficiency_of_an_ideal_solar_cell_0.5_μm_thick_by_direct_absorption_percent": 19.8}, "measured": ["The measured optical gap is 1.87 eV, at an unstated temperature, from a Tauc plot of absorption, on a film, taken here to be of the form with space group P6_1 (Li et al., arXiv:2009.12885, 2020).", "A measured optical gap includes the effect of vibrations, which usually narrow it, by as much as 1 eV in the widest gaps. The exciton's binding lowers it too, and only some calculations include that. It can lie above a calculated one where the gap is indirect or forbidden, or where it is read from a Tauc plot, which depends on the kind of transition that is assumed.", "Measured on In2Se3 (phase not stated): electronic permittivity 9.53."], "structure": {"cell": {"a": 7.192, "c": 19.346}, "sites": [["In", "6a", 0.0096, 0.3109, 0], ["In", "6a", 0.0167, 0.6717, 0.1389], ["Se", "6a", 0.0305, 0.6643, 0.3514], ["Se", "6a", 0.0418, 0.6946, 0.0029], ["Se", "6a", 0.0748, 0.346, 0.1462]], "relaxed_in": "r²SCAN+rVV10", "starting_structure": "a measured one from the Crystallography Open Database"}, "ground_state": {"method": "r²SCAN+rVV10", "program": "dft", "energy_above_hull_meV_per_atom": 0, "magnetic_order": "none"}, "notes_on_the_results": {"notes": ["Every transition is moved up by 0.45 eV, which makes the least direct gap 1.95 eV, as in HSE06. That is also its band gap.", "The transition across r²SCAN+rVV10's least direct gap, at Γ, is allowed: its Kane energy 2|p|²/m is 1.75 eV, as a mean over polarisations (0.00 across c and 5.3 along c).", "Some polarisation reaches 1 per μm at 2.00 eV, and at 2.12 eV all of them do, a spread of 0.12 eV. By axis, it is first reached at 2.12 eV across c and 2.00 eV along c.", "Up to 9 eV, the mean ε₂, smoothed, has a peak of 11 at 5.7 eV.", "Light of 589 nm lies above the direct gap, so the index there is the real part of a complex one, which we haven't tested and which can change fast with the wavelength. The mean index rises by 0.1942 from 656 to 486 nm, for an Abbe number of 10.2, which doesn't count, since the crystal absorbs at or near those wavelengths.", "Sunlight (AM1.5G) offers 15.7 mA/cm² above the band gap of 1.95 eV, of which a film 500 nm thick on a mirror, with no reflection at its front, absorbs 13.0. With only the radiative loss of a perfect absorber with that gap, a film's efficiency would be 19.8%.", "Spin–orbit coupling, which is left out, narrows the band gap by 0.08 eV, and may move the onsets by as much."]}, "run_times": {"this_property": ["HSE06 single point (30 atoms, 18 k-points): 49 s on 32 vCPUs (AMD EPYC).", "r²SCAN+rVV10 single point with independent-particle optics, 2 runs (30 atoms, 32 k-points): 33 s (1 k-point for the optics, 55 empty bands) and 22 min (152 empty bands) on 16 vCPUs (AMD EPYC).", "Together these used 6.5 vCPU-hours."]}}